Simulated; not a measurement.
{"defect": "a vacancy of O", "place": "10.1 Å from the electrode's outer plane at interface 1, in the amorphous SiO₂", "stack": "amorphous SiO₂ between TiN(001) electrodes with 1.7 more O per nm²", "series": ["A vacancy of O, in a stack of amorphous SiO₂ between TiN(001) electrodes with 1.7 more O per nm², by its depth", "A vacancy of O in the middle of the oxide, for amorphous SiO₂ between electrodes, by the electrode"], "model": "The clean cell has 266 atoms and an area of 116 Å², with sides of 10.8 and 10.8 Å. It repeats the electrode and the oxide with no vacuum, so it's a shorted capacitor with two interfaces, whose outer planes of metal are 20.8 Å apart. The electrode is 5 atomic planes of rock-salt TiN(001). It has r²SCAN's lattice. The oxide has 2 O atoms beyond its formula for each interface. The learned potential PET-MAD melted the oxide and cooled it over 19 ps to its bulk's density, with springs that kept the electrode whole, the silica fully bonded and the layers from mixing. r²SCAN took the lowest of 2 such stacks, tried 14 local disturbances on it (none of the last round lowered it by over 0.06 eV), and relaxed its atoms and period. It is one model, and a real interface has many structures. A barrier comes from a straight line through the oxide's inner potentials, extended towards the metal, though in a glass they can bend. ", "method": "Plane-wave PAW DFT, with waves that fade out about a cutoff of 510 eV and end at 561, a shifted 2×2×1 k-mesh and 0.2 eV of Gaussian smearing, extrapolated to none. The meta-GGA r²SCAN and the screened hybrid HSE06 each relaxed all the atoms, and the meta-GGA LAK is a single point on r²SCAN's structures. Each functional's last run had a search for lower electronic states, and a free spin unless a note says otherwise. A hybrid gives the oxide the widest gap of these, and is the least suited to the metal. The learned potential PET-MAD relaxed 15 starts at this site. r²SCAN relaxed 4 of the resulting forms and the unrelaxed site, and then the lowest with its ions moved as for a higher and a lower charge. HSE06 began from r²SCAN's lowest, from any near rival of another charge, from the unrelaxed site, and with those moves if a level lay near the Fermi level. Before r²SCAN's lowest form was chosen, another learned potential relaxed 64 distortions of the best so far, which gave no new form to try. The lattice is the clean stack's. Every formation energy includes r²SCAN's step to a 4×4×1 mesh, which is −0.00 eV. The oxide's band edges are its bulk's in the same functional, lined up by the potential at its inner atoms. A glass's lie in the tails of its bands. The cell is neutral, so any charge on the defect comes from the electrodes, whose Fermi level sets it. Every value is for this cell's 8.6 × 10¹³ defects per cm², with no correction to a lone defect. Inside the oxide that density favours smaller charges, lowers a positive defect's levels and raises a negative one's. No value has vibrations or temperature.", "known_errors": "Against 10 measured barriers for electrons, in stacks with stoichiometric interfaces, HSE06 was 1.34 eV off on average (42% of their size), mostly too low. That failed our check, as it did no better between like cases than predicting no change. Against 8 measured barriers for electrons, in stacks with oxidised interfaces, HSE06 was 0.80 eV off on average (25% of their size), mostly too low. That failed our check, as it did no better between like cases than predicting no change. A defect's shift of the barrier had the measured sign in 9 of 9 cases in HSE06, as a median over sites, though 7 of those medians were under 0.1 eV. No formation energy or size of a shift was checked. Where this model's barriers differ from a real gate's, a defect inside the oxide can take another charge there, and its energy differs by about its charge times that. In r²SCAN, doubling the cell's area (at one k-point) lowered the formation energies of charged defects inside the oxide by 0.07 to 0.21 eV in HfO₂ (four cases, averaging 3.5% of their mean size) and by 0.4 to 0.5 eV in SiO₂ (three, 23%). It moved two in amorphous Al₂O₃ by −0.1 and +0.7 eV, the second of which had rebuilt the small cell's glass, and two at an interface by up to 0.06 eV. A harder search, from other random starts, agreed within 0.02 eV in 22 of 23 sampled cases, and lowered one O vacancy in a glass by 1.4 eV (23%). Both used only PET-MAD. Further starts from another learned potential lowered 5 of 50 cases by over 0.1 eV, by a median of 0.4 eV (19%) and up to 4.8, and the method says whether this case had those. No search annealed, so a lower form can still be missed, above all in a glass.", "conventions": "A formation energy exchanges atoms with O₂ molecules. Edges and peaks count from the Fermi level, and the near atoms' places from the defect, with z rising through the oxide from interface 1 to 2. The barrier runs from the Fermi level to the oxide's conduction edge, and HSE06's is for its own relaxed stack. The bands' shift fades towards a far electrode because the two are shorted. A peak is one in the density of Kohn–Sham states on the oxide's atoms near the defect, between −5 and +2.8 eV, and isn't a charge transition level. An orbital of both spins that lay wholly on those atoms would count as two states. The defect's charge state counts from the clean site, and is inferred from the count of electrons, the spin and the electrode's gain of Bader electrons, where those agree. Other charge states are given if they were found within 0.7 eV in r²SCAN, or 0.35 in HSE06. The electrode's gain is a tenth to four fifths of the charge, since the oxide's polarisation offsets part of it, and its outer layer can take part. The energy of moving this site's O atom elsewhere is the vacancy's formation energy plus that of the O in its new place, in a separate cell with r²SCAN's structure, so the two don't interact. A negative scavenging energy means that the electrode's interior would take it. An O that is added at the interface often takes another's site and pushes that one along it or into the oxide, so its energy depends on this model's structure.", "the_site_in_the_clean_stack_in_r²SCAN": [{"atom": "O206", "bonds_angstrom": ["Si 1.62", "Si 1.63"], "bader_charge": -1.67}], "formation_energy_eV": {"HSE06": 6.0, "LAK": 6.05, "r²SCAN": 6.15}, "inferred_charge_state": {"HSE06": "0", "LAK": "0", "r²SCAN": "0"}, "scavenging_energies_eV": {"on an inner site of the electrode's N, which is pushed towards the interface or into it": {"HSE06": 4.43, "LAK": 3.86, "r²SCAN": 4.26}, "in a vacancy of N that the electrode already has": {"HSE06": 1.86, "LAK": 1.53, "r²SCAN": 1.45}}, "moving_its_O_to_the_nearer_interface_eV": {"HSE06": 2.12, "LAK": 2.06, "r²SCAN": 2.19}, "electron_barrier_of_the_clean_interface_eV": {"HSE06": 2.62, "LAK": 2.2, "r²SCAN": 2.47}, "agreement_of_the_functionals": {"formation_energy": "the same sign in all, with a spread of 0.15 eV, or 2% of its mean size"}, "relaxed_structure": {"HSE06": {"bonds_angstrom": {"Si135": {"O226": 1.64, "O227": 1.64, "O247": 1.66, "Si157": 2.6}, "Si157": {"O199": 1.62, "O162": 1.64, "O245": 1.65, "Si135": 2.6}}, "distances_across_the_vacancy_angstrom": {"Si135–Si157": {"now": 2.6, "clean": 3.12}}, "new_bonds_between_host_atoms_angstrom": {"Si135–Si157": 2.6}, "largest_move_of_a_host_atom_angstrom": {"within 5 Å": 0.31, "beyond": 0.16}, "near_atoms_angstrom": {"Si135": [-0.14, 1.33, -0.21], "Si157": [-0.77, -1.18, 0.05], "O226": [-0.98, 1.86, 1.1], "O199": [-0.66, -1.8, -1.44], "O162": [0.05, -2.19, 1.06], "O227": [-0.89, 1.8, -1.59], "O247": [1.21, 2.3, -0.31], "O245": [-2.35, -1.31, 0.52], "O181": [1.88, 1.47, 2.29], "Si145": [-2.41, 2.61, 1.14], "Si213": [-0.14, -3.03, -2.35], "Si154": [-2.24, 2.66, -1.82], "Si172": [-0.05, -3.2, 2.34], "O250": [-2.96, 2.7, -0.38], "Si178": [1.88, 3.67, 0.28], "O225": [1.25, -3.6, -1.7], "Si188": [-3.65, -1.69, 1.44]}}, "r²SCAN": {"bonds_angstrom": {"Si135": {"O226": 1.64, "O227": 1.64, "O247": 1.66, "Si157": 2.6}, "Si157": {"O199": 1.62, "O162": 1.64, "O245": 1.66, "Si135": 2.6}}, "distances_across_the_vacancy_angstrom": {"Si135–Si157": {"now": 2.6, "clean": 3.12}}, "new_bonds_between_host_atoms_angstrom": {"Si135–Si157": 2.6}, "largest_move_of_a_host_atom_angstrom": {"within 5 Å": 0.31, "beyond": 0.15}}}, "electrons": {"HSE06": {"oxide_edges_nearest_the_defect_in_the_clean_stack_eV": {"valence": -4.77, "conduction": 2.7}, "those_edges_as_the_layer_of_defects_shifts_them_eV": {"valence": -4.78, "conduction": 2.69}, "peaks_that_it_adds_in_that_gap": [{"eV": -3.88, "state": "filled", "states_on_the_near_atoms": 1.9, "mostly_on": ["Si135", "Si157", "O226"]}, {"eV": 2.49, "state": "empty", "states_on_the_near_atoms": 1.7, "mostly_on": ["Si135", "Si157", "O247"]}], "bader_electrons_gained_by_the_electrode": 0.0, "bader_charges": {"Si135": 2.5, "Si157": 2.55}, "their_changes_from_the_clean_stack": {"Si135": -0.84, "Si157": -0.79}, "spin_on_the_near_atoms_muB": 0.0, "shift_of_the_oxide's_bands_eV_by_distance_from_that_interface": {"4 Å": 0.0, "8 Å": -0.01, "12 Å": -0.01, "14 Å": 0.0, "17 Å": 0.0}}, "LAK": {"oxide_edges_nearest_the_defect_in_the_clean_stack_eV": {"valence": -3.97, "conduction": 2.25}, "those_edges_as_the_layer_of_defects_shifts_them_eV": {"valence": -3.98, "conduction": 2.24}, "peaks_that_it_adds_in_that_gap": [{"eV": -3.4, "state": "filled", "states_on_the_near_atoms": 1.8, "mostly_on": ["Si135", "Si157", "O226"]}], "bader_electrons_gained_by_the_electrode": 0.01, "bader_charges": {"Si135": 2.53, "Si157": 2.58}, "their_changes_from_the_clean_stack": {"Si135": -0.86, "Si157": -0.81}, "spin_on_the_near_atoms_muB": 0.0, "shift_of_the_oxide's_bands_eV_by_distance_from_that_interface": {"4 Å": 0.0, "8 Å": -0.01, "12 Å": -0.01, "14 Å": 0.0, "17 Å": 0.0}}, "r²SCAN": {"oxide_edges_nearest_the_defect_in_the_clean_stack_eV": {"valence": -3.84, "conduction": 2.53}, "those_edges_as_the_layer_of_defects_shifts_them_eV": {"valence": -3.85, "conduction": 2.52}, "peaks_that_it_adds_in_that_gap": [{"eV": -3.23, "state": "filled", "states_on_the_near_atoms": 1.8, "mostly_on": ["Si135", "Si157", "O226"]}, {"eV": 2.28, "state": "empty", "states_on_the_near_atoms": 1.8, "mostly_on": ["Si135", "Si157", "O247"]}], "bader_electrons_gained_by_the_electrode": 0.0, "bader_charges": {"Si135": 2.5, "Si157": 2.56}, "their_changes_from_the_clean_stack": {"Si135": -0.85, "Si157": -0.81}, "spin_on_the_near_atoms_muB": 0.0, "shift_of_the_oxide's_bands_eV_by_distance_from_that_interface": {"4 Å": 0.0, "8 Å": -0.01, "12 Å": -0.01, "14 Å": 0.0, "17 Å": 0.0}}}, "run_times": ["search of the defect's forms with the learned potential PET-MAD, 5 runs (265 to 267 atoms): 148 to 428 s each on 16 vCPUs (AMD EPYC, Intel Xeon).", "relaxation with r²SCAN, 21 runs (265 to 267 atoms): 79 to 1,844 s each on 16 vCPUs (AMD EPYC, Intel Xeon).", "single point with r²SCAN, 12 runs (265 to 267 atoms): 351 to 1,345 s each on 16 vCPUs (AMD EPYC, Intel Xeon).", "relaxations with a learned potential, and not DFT, 5 runs (265 to 267 atoms): 9 to 13 s each on one shared H100.", "single point with HSE06, 7 runs (265 to 267 atoms): 189 to 439 s each on one H200.", "relaxation with HSE06, 3 runs (265 to 266 atoms): 31 to 268 s each on one H200.", "single point with LAK, 6 runs (265 to 267 atoms): 733 to 2,706 s each on 16 vCPUs (AMD EPYC, Intel Xeon).", "survey of an interstitial's places with the learned potential PET-MAD, 2 runs (267 atoms): 98 to 137 s each on 16 vCPUs (AMD EPYC, Intel Xeon).", "single point with PBEsol, 5 runs (265 to 267 atoms): 420 to 882 s each on 16 vCPUs (AMD EPYC, Intel Xeon)."]}